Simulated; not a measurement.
{"material": "amorphous SiO₂/largely crystalline HfO₂ with an oxide layer of 50% Al and 50% In", "family": "dipole layers between amorphous silica and largely crystalline hafnia", "design": {"dopant": "Al", "codopant": "In", "share": 50}, "added_cations_1e14_per_cm2": {"Al": 3.63, "In": 3.63}, "method": "Learned potentials made this structure. NEP89 quenched the two films, and PET-MAD relaxed them, and then, with every mass set to 25 u, melted the middle of the stack at 5000 K, held it at 3200 K for 4.5 ps, cooled it to 1400 K in 9 ps and then to 100 K, and relaxed it. r²SCAN at 500 eV (PAW, Γ point, dipole correction) then relaxed it for up to 12 steps, towards 0.12 eV/Å. Atoms tagged 0 stayed where the potentials put them, and those tagged 2 moved as one body. The undoped stacks' and crystalline oxides' values were calculated beforehand in the DFT code, with the same PAW files. A threshold shift is the vacuum step of a blank, which is the same stack with a layer of HfO₂, less this stack's.", "check_against_measurements": "This method missed its check: for six elements, differences between mean shifts were 0.32 V off, where 0.25 was allowed and predicting no change gives 0.44. That supports a large change's direction, and not its size. The other quantities are unchecked. Measured with Al alone, in other stacks: +40 mV for each 10¹⁴/cm² (Suarez-Segovia et al., IEEE Electron Device Letters), and +0.12 V for 0.56 nm of its oxide (Zheng et al., IEEE Transactions on Electron Devices, 2022). No measured shift was compared for In.", "limits": "There is no silicon channel, gate metal or fixed charge, and the layer was put at the interface by hand. The potentials have no explicit long-range electrostatics. PET-MAD's energies favour large dipoles more than r²SCAN's do, so it probably exaggerates differences between layers. The slab's free faces can set its gap. The melt's height is fixed by an assumed volume for each oxide, which the added thickness mostly repeats.", "note": "This is one small glass. Its step scatters from glass to glass by 0.6 to 1.2 V, depending on the layer, so only the mean of many is a prediction. A state's shares are as the DFT code divides it among the atoms, and another division would give other shares.", "zero_of_the_shifts": "The blank only adds HfO₂ to HfO₂, which should shift nothing, yet its vacuum step lies 0.26 ± 0.05 V from that of the stack with no layer, for an unknown cause. So the zero of these shifts is unsure by about that much, and those from the blank were mostly more negative than the measured ones.", "threshold_shift_of_all_cells_V": {"mean": 0.037, "standard_error": 0.075, "cells": 128, "mean_from_the_stack_with_no_layer": 0.302}, "r2SCAN": {"vacuum_step_hafnia_less_silica_eV": -1.078, "slab_gap_eV": 3.084, "highest_filled_state_shares": {"O": 0.94, "Si": 0.0, "Hf": 0.06, "In": 0.0, "Al": 0.0}, "lowest_empty_state_shares": {"O": 0.51, "Si": 0.03, "Hf": 0.04, "In": 0.41, "Al": 0.01}, "threshold_shift_V": -0.012, "largest_force_left_eV_per_angstrom": 0.089, "dopants": {"Al": {"effective_coordination_number": 3.95, "oxygen_bond_angstrom": 1.769, "share_of_its_oxygens_on_Si": 0.47, "share_of_its_oxygens_on_Hf": 0.53}, "In": {"effective_coordination_number": 4.92, "oxygen_bond_angstrom": 2.131, "share_of_its_oxygens_on_Si": 0.41, "share_of_its_oxygens_on_Hf": 0.53}}, "Si_O_Si_bridges": 42, "oxygens_on_one_Si": 12, "O_O_bonds": 0}, "structure_from_the_learned_potentials": {"cell_angstrom": [10.5, 10.5, 29.0], "elements": "O O O Si O O Si Si O O O O O O Si O O Si Si O O O Si O O Si Si Si Si O O O Si Si O O O O O O O O O Si O Si O O O O O O Si Si Si O Si O Si O Si O O Si O Si Si O O O O O O O Hf Hf O O O Hf O O O Hf O Hf Hf O O O O Hf O Hf O O Hf O Hf O Hf O O Hf O Hf O O O O O O Hf O O O O Hf Hf Hf O O O O O Hf O Hf O O O Hf Hf Hf O O Hf O Hf O O O O O O In O Al Al Al O In O O O O In O O O O O In Al", "tags": "01010100010011000111100111110000001010000111001100110011100000001111001121211112211112222111111121111222212212222111221122211112121121122122112111111111111111111111", "positions_angstrom": [[1.491, 1.993, 9.012], [2.406, 4.665, 10.287], [9.067, 2.102, 5.506], [8.3, 1.698, 14.203], [9.126, 8.83, 7.664], [3.55, 4.174, 14.315], [10.117, 4.784, 8.388], [3.852, 3.66, 6.675], [1.049, 8.034, 7.731], [5.151, 8.528, 10.44], [8.272, 7.332, 5.664], [5.706, 0.946, 8.233], [7.164, 1.997, 10.091], [0.301, 10.161, 9.118], [5.2, 6.271, 7.29], [8.322, 10.027, 5.469], [3.523, 3.583, 8.235], [0.592, 0.994, 9.954], [2.752, 5.867, 11.328], [0.065, 3.898, 12.585], [7.728, 7.942, 11.234], [2.605, 4.09, 5.763], [10.39, 8.672, 8.666], [1.452, 0.574, 11.258], [9.28, 6.123, 11.924], [8.352, 2.256, 11.149], [6.652, 9.079, 10.953], [9.688, 4.655, 11.48], [1.323, 4.971, 6.137], [8.034, 4.657, 5.86], [4.728, 7.453, 6.284], [4.507, 6.543, 8.737], [7.152, 0.854, 8.984], [3.943, 8.838, 6.58], [2.942, 7.353, 10.532], [4.949, 4.838, 6.585], [10.26, 4.696, 9.962], [9.481, 3.463, 7.684], [6.614, 1.457, 5.787], [8.233, 0.871, 7.765], [0.058, 4.29, 5.398], [7.283, 9.966, 9.786], [4.172, 5.582, 12.161], [3.994, 7.896, 9.416], [1.112, 4.947, 7.766], [1.286, 8.006, 6.118], [9.709, 1.677, 10.482], [3.281, 2.383, 10.776], [4.82, 10.1, 6.153], [6.773, 6.34, 7.551], [8.3, 3.837, 11.354], [10.028, 7.767, 9.939], [9.26, 3.594, 6.067], [5.319, 1.043, 6.643], [2.624, 3.19, 9.538], [5.334, 3.154, 12.529], [2.706, 1.361, 11.914], [9.29, 6.03, 7.748], [9.034, 8.709, 6.039], [0.013, 8.662, 5.39], [8.076, 6.075, 6.667], [2.578, 8.879, 5.73], [1.52, 6.485, 5.64], [8.101, 0.973, 6.142], [6.242, 9.727, 12.382], [4.806, 4.471, 13.232], [9.318, 7.642, 11.403], [10.167, 8.442, 12.491], [3.565, 8.89, 8.159], [4.25, 2.17, 6.247], [3.964, 0.35, 12.123], [8.011, 1.55, 12.577], [6.912, 5.33, 22.904], [9.711, 3.662, 18.649], [4.199, 5.567, 23.004], [4.645, 9.468, 19.227], [4.689, 8.899, 14.833], [0.871, 2.972, 15.244], [1.748, 8.285, 17.399], [4.316, 1.665, 23.043], [8.223, 0.216, 23.046], [5.918, 5.049, 14.277], [6.493, 10.238, 19.449], [9.08, 5.529, 19.24], [4.374, 1.462, 15.019], [6.981, 7.258, 22.217], [1.417, 3.523, 21.434], [5.278, 7.28, 23.436], [10.497, 3.448, 23.023], [7.192, 1.864, 17.565], [4.155, 10.286, 17.532], [10.357, 6.753, 16.57], [1.402, 5.334, 16.98], [2.636, 8.735, 15.523], [8.139, 1.54, 20.657], [3.904, 5.103, 18.322], [9.574, 9.038, 22.839], [1.909, 3.64, 19.482], [5.668, 5.797, 18.945], [4.659, 7.592, 18.594], [0.563, 9.975, 17.87], [8.04, 8.016, 23.61], [8.326, 6.14, 21.072], [9.19, 5.067, 22.597], [5.707, 1.914, 21.61], [1.25, 3.415, 17.704], [2.73, 2.074, 21.961], [4.91, 5.354, 21.189], [1.541, 10.316, 19.454], [2.345, 4.98, 22.44], [2.994, 10.456, 23.203], [8.499, 8.971, 21.128], [6.401, 3.836, 21.455], [7.307, 7.193, 15.108], [3.566, 9.77, 20.879], [0.148, 1.565, 17.363], [10.273, 6.727, 23.083], [4.189, 8.894, 22.673], [5.734, 7.755, 16.117], [7.965, 8.939, 18.629], [4.647, 3.615, 23.518], [5.507, 10.475, 23.163], [8.034, 3.254, 22.502], [8.691, 5.653, 17.176], [2.507, 6.976, 20.152], [7.66, 5.308, 15.408], [2.973, 3.026, 16.65], [9.401, 1.759, 22.38], [7.362, 7.037, 18.98], [0.222, 0.31, 22.99], [6.015, 5.646, 16.877], [8.7, 1.888, 18.746], [6.843, 0.074, 21.537], [2.493, 6.612, 18.299], [9.284, 10.466, 18.795], [2.893, 7.308, 22.899], [1.703, 0.178, 21.47], [6.668, 9.203, 17.093], [1.309, 6.785, 21.692], [5.814, 8.729, 21.27], [0.325, 1.79, 20.923], [0.021, 5.092, 20.979], [0.851, 8.754, 21.806], [3.668, 6.984, 16.213], [9.71, 5.538, 14.917], [4.044, 4.864, 16.216], [0.96, 7.59, 15.018], [0.411, 1.288, 15.574], [2.944, 2.546, 14.867], [1.024, 7.643, 13.228], [9.57, 0.852, 14.638], [5.713, 0.81, 16.542], [8.546, 3.291, 14.601], [2.477, 8.66, 13.447], [6.946, 4.305, 19.592], [1.48, 10.425, 15.922], [5.529, 1.258, 13.22], [0.152, 6.582, 18.722], [2.31, 1.939, 13.342], [1.6, 6.231, 12.374], [6.934, 1.073, 14.781], [9.537, 8.516, 17.288], [4.318, 8.884, 12.674], [10.245, 3.975, 14.282]]}, "structure_after_r2SCAN": {"cell_angstrom": [10.5, 10.5, 29.0], "elements": "O O O Si O O Si Si O O O O O O Si O O Si Si O O O Si O O Si Si Si Si O O O Si Si O O O O O O O O O Si O Si O O O O O O Si Si Si O Si O Si O Si O O Si O Si Si O O O O O O O Hf Hf O O O Hf O O O Hf O Hf Hf O O O O Hf O Hf O O Hf O Hf O Hf O O Hf O Hf O O O O O O Hf O O O O Hf Hf Hf O O O O O Hf O Hf O O O Hf Hf Hf O O Hf O Hf O O O O O O In O Al Al Al O In O O O O In O O O O O In Al", "tags": "01010100010011000111100111110000001010000111001100110011100000001111001121211112211112222111111121111222212212222111221122211112121121122122112111111111111111111111", "positions_angstrom": [[1.491, 1.993, 9.012], [2.396, 4.704, 10.232], [9.067, 2.102, 5.506], [8.39, 1.702, 14.113], [9.126, 8.83, 7.664], [3.669, 4.153, 14.186], [10.117, 4.784, 8.388], [3.852, 3.66, 6.675], [1.049, 8.034, 7.731], [5.182, 8.526, 10.405], [8.272, 7.332, 5.664], [5.706, 0.946, 8.233], [7.16, 2.022, 10.057], [0.299, 10.157, 9.124], [5.2, 6.271, 7.29], [8.322, 10.027, 5.469], [3.523, 3.583, 8.235], [0.597, 0.993, 9.949], [2.765, 5.884, 11.284], [0.091, 3.876, 12.521], [7.737, 7.916, 11.2], [2.605, 4.09, 5.763], [10.39, 8.672, 8.666], [1.445, 0.567, 11.256], [9.302, 6.128, 11.918], [8.365, 2.295, 11.086], [6.687, 9.068, 10.915], [9.704, 4.668, 11.456], [1.323, 4.971, 6.137], [8.034, 4.657, 5.86], [4.728, 7.453, 6.284], [4.507, 6.543, 8.737], [7.152, 0.854, 8.984], [3.943, 8.838, 6.58], [2.94, 7.384, 10.511], [4.949, 4.838, 6.585], [10.283, 4.706, 9.95], [9.481, 3.463, 7.684], [6.614, 1.457, 5.787], [8.233, 0.871, 7.765], [0.058, 4.29, 5.398], [7.325, 9.966, 9.762], [4.208, 5.587, 12.049], [4.001, 7.901, 9.405], [1.112, 4.947, 7.766], [1.286, 8.006, 6.118], [9.716, 1.702, 10.431], [3.206, 2.44, 10.831], [4.82, 10.1, 6.153], [6.773, 6.34, 7.551], [8.307, 3.871, 11.301], [10.037, 7.741, 9.917], [9.26, 3.594, 6.067], [5.319, 1.043, 6.643], [2.607, 3.208, 9.537], [5.398, 3.146, 12.368], [2.697, 1.343, 11.928], [9.29, 6.03, 7.748], [9.034, 8.709, 6.039], [0.013, 8.662, 5.39], [8.076, 6.075, 6.667], [2.578, 8.879, 5.73], [1.52, 6.485, 5.64], [8.101, 0.973, 6.142], [6.292, 9.758, 12.318], [4.894, 4.473, 13.078], [9.328, 7.639, 11.38], [10.188, 8.47, 12.43], [3.565, 8.89, 8.159], [4.25, 2.17, 6.247], [4.002, 0.382, 12.061], [8.031, 1.571, 12.496], [7.0, 5.398, 22.716], [9.796, 3.704, 18.484], [4.288, 5.635, 22.816], [4.708, 9.503, 19.052], [4.744, 8.915, 14.732], [0.892, 3.069, 15.19], [1.816, 8.326, 17.276], [4.404, 1.733, 22.855], [8.312, 0.284, 22.858], [6.036, 5.077, 14.057], [6.532, 10.31, 19.263], [9.151, 5.566, 19.07], [4.535, 1.498, 14.895], [7.069, 7.326, 22.029], [1.506, 3.591, 21.247], [5.366, 7.348, 23.249], [10.586, 3.516, 22.835], [7.26, 1.944, 17.417], [4.226, 10.214, 17.299], [10.402, 6.786, 16.415], [1.439, 5.348, 16.782], [2.706, 8.78, 15.432], [8.222, 1.603, 20.475], [3.971, 5.174, 18.189], [9.662, 9.106, 22.651], [1.98, 3.767, 19.292], [5.744, 5.842, 18.803], [4.86, 7.657, 18.346], [0.625, 10.026, 17.713], [8.128, 8.084, 23.422], [8.415, 6.208, 20.885], [9.278, 5.135, 22.41], [5.795, 1.982, 21.422], [1.283, 3.445, 17.532], [2.818, 2.142, 21.774], [4.998, 5.422, 21.001], [1.634, 10.414, 19.26], [2.434, 5.048, 22.253], [3.082, 10.524, 23.015], [8.587, 9.039, 20.94], [6.49, 3.904, 21.268], [7.318, 7.252, 15.03], [3.644, 9.84, 20.696], [0.197, 1.596, 17.192], [10.361, 6.795, 22.895], [4.277, 8.962, 22.485], [5.766, 7.809, 16.076], [8.041, 8.995, 18.478], [4.735, 3.683, 23.33], [5.596, 10.543, 22.976], [8.123, 3.322, 22.314], [8.755, 5.683, 17.028], [2.63, 7.105, 19.977], [7.683, 5.371, 15.263], [3.053, 3.029, 16.529], [9.489, 1.827, 22.192], [7.452, 7.076, 18.783], [0.31, 0.378, 22.803], [6.066, 5.623, 16.717], [8.786, 1.94, 18.567], [6.932, 0.142, 21.35], [2.49, 6.619, 18.15], [9.35, 10.518, 18.632], [2.981, 7.376, 22.711], [1.791, 0.246, 21.282], [6.795, 9.288, 16.921], [1.398, 6.853, 21.504], [5.902, 8.797, 21.082], [0.41, 1.862, 20.733], [0.107, 5.155, 20.802], [0.94, 8.822, 21.618], [3.699, 7.0, 16.092], [9.732, 5.603, 14.756], [4.081, 4.892, 16.096], [1.006, 7.659, 14.916], [0.534, 1.345, 15.393], [3.112, 2.536, 14.782], [1.068, 7.692, 13.146], [9.705, 0.887, 14.452], [5.834, 0.805, 16.422], [8.594, 3.296, 14.513], [2.513, 8.711, 13.345], [7.056, 4.366, 19.421], [1.58, 10.484, 15.801], [5.662, 1.27, 13.098], [0.265, 6.588, 18.56], [2.284, 1.84, 13.394], [1.623, 6.239, 12.344], [7.063, 1.016, 14.69], [9.614, 8.531, 17.184], [4.364, 8.92, 12.613], [10.27, 4.016, 14.215]]}, "run_times": ["melt and quench of 2 cells with the learned potential PET-MAD, 64 runs (164 atoms): 1,983 to 5,738 s each on 4 vCPUs (AMD EPYC, Intel Xeon).", "r²SCAN relaxation, 128 runs (164 atoms): 97 to 1,461 s each on 16 vCPUs (AMD EPYC, Intel Xeon).", "HSE06 single point, 4 runs (164 atoms): 412 to 609 s each on 16 vCPUs (AMD EPYC)."]}